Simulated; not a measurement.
{"formula": "Nb3P6TeO24", "space_group": "R3", "property": "band gap and magnetic moments under pressure", "method": {"name": "r²SCAN, from cells of slightly less and more volume with the shape and atoms relaxed, at 0 K", "program": "dft", "known_error": "In our tests of r²SCAN on nine mostly stiff crystals without moments, the gap's dE/d ln V was on average 1.0 eV from the measured one and its dE/dP 7 meV per GPa, though a soft crystal's error per GPa can be many times that, and those tests say nothing of a magnet's slopes."}, "notes": ["The slopes leave out spin–orbit coupling, which can change them.", "The remaining notes are on the crystal's structure and ground state.", "r²SCAN can choose the wrong magnetic order, or give one to a crystal that really has none."], "caution": "Some of these results are doubtful; see the notes after them.", "values": {"gap_slope_with_pressure_meV_per_GPa": 8.5, "gap_slope_with_log_volume_eV": -0.41, "least_direct_gap_slope_with_log_volume_eV": -0.31, "log_moment_slope_with_log_volume": null, "hydrostatic_bulk_modulus_GPa": 48.1}, "structure": {"cell": {"a": 8.745, "c": 22.347}, "sites": [["Nb", "3a", 0, 0, 0], ["Nb", "3a", 0, 0, 0.2158], ["Nb", "3a", 0, 0, 0.4968], ["P", "9b", -0.0025, 0.2804, 0.6065], ["P", "9b", 0.0161, 0.7344, 0.1055], ["Te", "3a", 0, 0, 0.7128], ["O", "9b", 0.0123, 0.1893, 0.5498], ["O", "9b", 0.0194, 0.8306, 0.1636], ["O", "9b", 0.0751, 0.8601, 0.0521], ["O", "9b", 0.0777, 0.8333, 0.7642], ["O", "9b", 0.1449, 0.476, 0.9305], ["O", "9b", 0.1556, 0.6765, 0.1142], ["O", "9b", 0.187, 0.45, 0.325], ["O", "9b", 0.1751, 0.4437, 0.619]], "relaxed_in": "r²SCAN", "starting_structure": "a guess, made by putting other elements into another crystal's structure, and relaxing or resizing it with learned potentials"}, "ground_state": {"method": "r²SCAN", "program": "dft", "energy_above_hull_meV_per_atom": 14, "band_gap_eV": 0.22, "band_gap_with_spin_orbit_eV": 0.21, "magnetic_order": "ferromagnetic"}, "notes_on_the_results": {"notes": ["With 1% less and more volume (steps of 0.01 in ln V), and the shape and atoms relaxed, in the same magnetic order, the pressure changes by +0.49 and −0.48 GPa, which is a bulk modulus of 48.1 GPa. Each 1% of volume changes a by 0.22% and c by 0.57%.", "The r²SCAN gap changes by +5 meV when squeezed and by −3 meV when stretched, so dE/d ln V is −0.41 eV and dE/dP is 8.5 meV per GPa.", "The least direct gap changes by +4 meV when squeezed and by −2 meV when stretched, so its dE/d ln V is −0.31 eV and its dE/dP is 6.3 meV per GPa.", "The moments are too weak for a slope, at 0.033 μB per atom. From the squeezed cell to the stretched one, the integral of the spin density's size is 0.033, 0.033 and 0.033 μB per atom.", "Its elastic constants didn't settle whether the structure is mechanically stable, and these results are for it with its symmetry kept.", "A slope of under 1 eV in the volume is within the method's error, so even its sign is unsure.", "The remaining notes are on the crystal's structure and ground state.", "Without a U, the gap in r²SCAN of a compound with moments on an open d shell can be several times too narrow."]}, "run_times": {"this_property": ["r²SCAN relaxation in a fixed cell, 4 runs (34 atoms, 98 k-points, spin-polarised): from 69 s (2 steps) to 3.5 min (10 steps) on 16 vCPUs (AMD EPYC), summing to 9.6 min.", "r²SCAN relaxation in a fixed cell, 3 runs (34 atoms, 98 k-points, spin-polarised): from 52 s (2 steps) to 97 s (6 steps) on 16 vCPUs (AMD EPYC), summing to 4.0 min.", "r²SCAN single point with band energies, 3 runs (34 atoms, 98 k-points, bands at 45 k-points, spin-polarised): 60 to 65 s each on 16 vCPUs (AMD EPYC), summing to 3.1 min.", "Together these used 4.4 vCPU-hours."]}}